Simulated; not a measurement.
{"formula": "Ba5Au2O8", "space_group": "I4/mmm", "property": "large polarons", "method": {"name": "r²SCAN, by Fröhlich's model and Feynman's solution of it, from the band masses, the Born charges and the vibrations at Γ", "program": "dft", "known_error": "In our tests on six simple semiconductors and halides, the electrons' coupling lay within 20% of the value that follows from measurements in five (listed by Devreese, arXiv:cond-mat/0004497) and was half of it in CuCl (whose measured phonon we took from memory), and holes, edges of d or f bands and compounds of Pb, Bi or Po weren't tested."}, "notes": ["Spin–orbit coupling is left out. Where an edge is made of the levels of Au, other than s levels, it can change that carrier's mass severalfold, and the other values change with the mass.", "Masses are in electron masses, at the polar phonons' energy from each band edge, and α is the Fröhlich coupling. The model leaves out short-range forces, which can trap a carrier whatever its α.", "Here k is in the reciprocal vectors of the cell that is given.", "The remaining notes are on the crystal's structure and ground state.", "In our tests on compounds of Rh, Ir, Pd, Pt or Au with oxygen or a halogen, the gap in r²SCAN was typically 30 to 50% narrower than HSE06's, which may itself be too wide."], "values": {"electron_frohlich_coupling": 2.59, "electron_polaron_binding_meV": 99, "electron_polaron_mass_m_e": 1.0, "hole_frohlich_coupling": 4.54, "hole_polaron_binding_meV": 180, "hole_polaron_mass_m_e": 6.5, "mean_longitudinal_polar_phonon_meV": 37}, "structure": {"cell": {"a": 8.662, "c": 7.01}, "sites": [["Ba", "2a", 0, 0, 0], ["Ba", "8h", 0.2775, 0.2775, 0], ["Au", "4d", 0, 0.5, 0.25], ["O", "16n", 0, 0.2647, 0.2352]], "relaxed_in": "r²SCAN", "starting_structure": "a calculated one, made by putting other elements into a structure from the Materials Project or the Crystallography Open Database and relaxing it with the learned potential PET-OMat"}, "ground_state": {"method": "r²SCAN", "program": "dft", "energy_above_hull_meV_per_atom": 0, "magnetic_order": "none"}, "notes_on_the_results": {"notes": ["ε∞ is 4.53 and ε₀ is 17.4, and 1/ε∞ − 1/ε₀, as a mean over directions, is 0.164. The longitudinal polar modes that screen most lie between 16 and 70 meV. One mean stands for them only roughly.", "Electrons, at the zone-boundary point k = (1, 0, 0): the conductivity mass is 0.57, and α uses ⟨√m⟩² = 0.61. Summed over the polar modes, α is 2.59, and with a mean phonon of 37 meV the length √(ħ/2mω) is 13.0 Å. The polaron is bound by 99.1 meV, and its mass is 1.0.", "Holes, at the zone-boundary point k = (1, 0, 0): the conductivity mass is 1.9, and α uses ⟨√m⟩² = 1.9, over 2 bands. Summed over the polar modes, α is 4.54, and with a mean phonon of 37 meV the length √(ħ/2mω) is 7.3 Å. The polaron is bound by 180 meV, and its mass is 6.5. The bands' mixing, which is left out, would make the polaron heavier."]}, "run_times": {"this_property": ["r²SCAN DFPT Γ-point phonons, permittivity and Born charges with their ground state (15 atoms, 4×4×4 k-mesh, further k-points of its own for the field's response): 43 s on 16 vCPUs (Intel Xeon).", "r²SCAN single point with band energies (15 atoms, 32 k-points, bands at 49 k-points): 17 s on 4 vCPUs (Intel Xeon).", "Together these used 13 vCPU-minutes."]}}